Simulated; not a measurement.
{"formula": "LaCuIn", "space_group": "P-62m", "property": "Bader charges", "method": {"name": "r²SCAN, with Bader's analysis of the density", "program": "our DFT code", "known_error": "In our tests on over 100 crystals, our DFT code's and VASP's mean charges of an element differed by 0.01 e in the median, and by about 0.3 e at most, in perchlorates, where our DFT code's match a calculation with all the electrons."}, "notes": ["Sites are numbered by element in the order of the structure's list, and are given only where an element's atoms differ by 0.05 e or more.", "A Bader charge is not an oxidation state: in a salt it's usually smaller, and in an alloy it also counts how the atoms share the space.", "Our own script averages the atoms' charges, and gives any maximum of the density on a bond between two like atoms of a non-metal or metalloid to those atoms.", "Electrons between the atoms, as in an electride, count as an atom's unless the density has a maximum there."], "values": {"mean_charges_e": {"La": 1.32, "Cu": -0.85, "In": -0.47}, "charges_of_unlike_sites_e": {"Cu1": -0.66, "Cu2": -0.95}, "mean_basin_volumes_Å3": {"La": 23.8, "Cu": 20.7, "In": 26.1}}, "structure": {"cell": {"a": 7.579, "c": 4.256}, "sites": [["La", "3f", 0.4183, 0, 0], ["Cu", "1a", 0, 0, 0], ["Cu", "2d", "1/3", "2/3", 0.5], ["In", "3g", 0.7598, 0, 0.5]], "relaxed_in": "r²SCAN", "starting_structure": "a calculated one from the Open Quantum Materials Database"}, "ground_state": {"method": "r²SCAN", "program": "our DFT code", "energy_above_hull_meV_per_atom": 0, "magnetic_order": "none"}, "run_times": {"this_property": ["Our DFT code, r²SCAN single point with Bader charges (9 atoms, 588 k-points): 28 s on 4 vCPUs (AMD EPYC)."]}}